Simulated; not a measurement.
{"formula": "BiSb3Se6", "space_group": "P2_1/m", "property": "point defect", "of": {"defect": "Pb on Bi's site"}, "method": {"name": "r²SCAN+rVV10 supercell at one k-point, searched from several starting structures in PBEsol, corrected for its size, and set against HSE06's band edges", "program": "VASP 6.6.1, with our DFT code for the band edges and the permittivity, and pydefect 0.10.1 for the correction", "known_error": "Twenty-four acceptors' levels were 0.26 eV from measured ones on average, and mostly too deep; formation energies were 0.5 eV off for Schottky and Frenkel pairs, nearly all in halides, and a like calculation of neutral oxygen vacancies was 0.8 eV off."}, "notes": ["Charges from +1 to −1 were calculated, in a supercell of 60 atoms whose images lie 11.9 Å apart. There, at one mean-value k-point, away from Γ, VASP relaxed ten defect structures with PBEsol, and then, with r²SCAN+rVV10, the best at each charge that the defect held. A relaxation stops, often at its first step in the second functional, once it is predicted to gain under 4 meV more in the first or 8 meV in the second, and that gain is counted. One that runs out of steps may have up to 50 meV left. The size correction (after Kumagai and Oba) uses a static permittivity of 31 to 135 by axis.", "Spin–orbit coupling is left out, and could move a level in the 6p shell of Pb by half an eV or more, though hardly one in its 6s shell.", "Only the nearest neighbours are listed, so longer bonds may be left out.", "The remaining notes are on the crystal's structure and ground state.", "The ground state's band edges weren't searched for again with spin–orbit coupling, so its gap with that may be too wide. The ground state's two gaps alone don't show whether spin–orbit coupling has inverted the bands.", "Without spin–orbit coupling, the gap in r²SCAN+rVV10 of a compound of Pb, Bi or Po can be far wider than the real one, as it is in PbTe and Bi₂Te₃.", "With spin–orbit coupling a gap in r²SCAN+rVV10 is usually too narrow, unless the bands are inverted, so it needn't be nearer the real one than the gap without."], "structure": {"cell": {"a": 11.912, "b": 4.034, "c": 12.282, "beta": 105.68}, "sites": [["Bi", "2e", 0.1757, 0.25, 0.4963], ["Sb", "2e", 0.3521, 0.25, 0.9323], ["Sb", "2e", 0.5865, 0.25, 0.6448], ["Sb", "2e", 0.9426, 0.25, 0.1678], ["Se", "2e", 0.1313, 0.25, 0.9836], ["Se", "2e", 0.2521, 0.25, 0.2946], ["Se", "2e", 0.5859, 0.25, 0.9066], ["Se", "2e", 0.6128, 0.25, 0.4397], ["Se", "2e", 0.7589, 0.25, 0.2428], ["Se", "2e", 0.975, 0.25, 0.6204]], "relaxed_in": "r²SCAN+rVV10", "starting_structure": "a calculated one from the Alexandria database"}, "values": {"host_band_gap_eV": 0.83, "stable_charges": [0, -1], "transition_levels": [{"charges": "0/-1", "above_valence_band_eV": 0.0, "below_conduction_band_eV": 0.83, "kind": "shallow acceptor"}], "formation_energy_with_fermi_level_at_valence_band_top_eV": {"+1": 0.46, "0": 0.16, "-1": 0.16}, "formation_energy_with_fermi_level_in_mid_gap_eV": -0.25, "growth_for_these_energies": {"favours_the_defect": "most", "chemical_potentials_from_elements_at_0_K_eV": {"Pb": -1.33, "Bi": -1.08}, "in_equilibrium_with": ["the phases into which the crystal would decompose, in its place", "solid Bi₂Se₃ from the Materials Project", "solid Sb₂Se₃ from the Materials Project", "solid PbSe from the Materials Project", "solid SbSe₂ (structure by analogy)"]}}, "ground_state": {"method": "r²SCAN+rVV10", "program": "our DFT code", "energy_above_hull_meV_per_atom": 23, "magnetic_order": "none"}, "notes_on_the_results": {"notes": ["Aligned by the mean electrostatic potential, HSE06's valence-band top lies 0.16 eV below r²SCAN+rVV10's, and its conduction-band bottom 0.12 eV above r²SCAN+rVV10's, whose gap is 0.55 eV with the supercell's settings. These values leave out spin–orbit coupling, which narrows the ground state's gap by 0.24 eV. Unless it is said below, a deep level stays put while those edges move, so its depth changes by that edge's shift.", "The level (0/−1) is shallow: no deeper state of its hole was found by a search that began in PBEsol, and a hydrogen-like model with a calculated band mass of 0.58 free-electron masses binds it by under 0.01 eV. No positive state was found to be stable in the gap (though the crossing (+1/−1) lies only 0.15 eV inside the valence band).", "At a charge of −1, it has 7 Se at 2.98 to 3.56 Å, where Bi had 7 Se at 2.82 to 3.69 Å.", "At a charge of +1 it or the atoms near it can rearrange, but the best such structure that was found misses being stable by 0.30 eV where it comes nearest: it has 8 Se at 2.97 to 3.35 Å, where Bi had 6 Se at 2.82 to 3.16 Å, and lies 0.7 Å off the site, and one Se atom has moved 1.0 Å off its site, and two Se have formed a bond of 2.41 Å.", "These energies put the crystal 23 meV per atom above its competing phases of other formulas, which is within the functional's error, so it is taken as level with them, which narrows the chemical potentials' range or fixes them.", "With the Fermi level less than 0.67 eV below the conduction-band bottom its energy is below zero, so it would form until it had pushed the Fermi level back."]}, "run_times": {"this_property": ["Our DFT code, r²SCAN single point, 2 runs (20 atoms): 9 s (18 k-points) and 41 s (72 k-points) on 4 vCPUs.", "Our DFT code, r²SCAN single point with band energies, 2 runs (20 atoms, 48 k-points): 61 s (bands at 26 k-points) and 90 s (bands at 101 k-points) on 4 vCPUs (Intel Xeon 6975P-C).", "Our DFT code, r²SCAN single point with band energies (20 atoms, 48 k-points, bands at 53 k-points): 3 s on one H100 GPU.", "Our DFT code, HSE06 single point with band energies (20 atoms, 36 k-points, bands at 7 k-points): 2.4 h on 32 vCPUs (Intel Xeon).", "Our DFT code, r²SCAN single point with band energies (20 atoms, 36 k-points, bands at 4 k-points): 65 s on 4 vCPUs (Intel Xeon).", "Our DFT code, r²SCAN DFPT Γ-point phonons, permittivity and Born charges with their ground state (20 atoms, 48 k-points, 144-point k-mesh for the density and further k-points of its own for the field's response): 6.9 min on 16 vCPUs (AMD EPYC).", "Our DFT code, r²SCAN DFPT Γ-point phonons with their ground state (20 atoms, 180 k-points): 5.4 min on 16 vCPUs (AMD EPYC).", "pydefect, finite-size charge corrections, 9 runs: 1 to 5 s each on 4 vCPUs, summing to 29 s.", "Its runs, timed or not, include those on the perfect crystal, and any on an element, but not those behind its hull of competing phases."]}}